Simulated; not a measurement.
{"formula": "Cr3(P2O7)2", "space_group": "P2_1/c", "property": "relaxed structure and formation energy", "method": {"name": "r²SCAN+U (U = 1 eV on Cr)", "program": "dft", "known_error": "On oxides and halides with a U in our tests, it missed measured formation enthalpies by 0.03 eV per atom and volumes by 1% on average. Its competing phases and elements may have used any of our builds. Put on one zero, their energies agreed within 0.13 meV per atom in nine of ten, but about one magnetic run in fifty ended in another state."}, "notes": ["A learned potential took the relaxation's first steps, and DFT finished it. No distortion of lower symmetry was looked for, except any that an order of spins or orbitals brings, so the crystal may be unstable against one.", "The hull is built from a list of measured and predicted phases of these elements, in the same method. Most of those were relaxed by a learned potential and then loosely by DFT, which in a few left the potential's cell as it was.", "The energies of the metals with a U, and of O₂, F₂ and Cl₂, each have a shift that is fitted to measured formation enthalpies.", "The states at the Fermi level are averaged over about 0.1 eV.", "A label such as Cr1 counts that element's sites, in the structure's order.", "The formation energy is relative to Cr's fitted energy, black P (measured enthalpies usually start from red P or else from white P, which lies higher) and O₂'s fitted energy.", "r²SCAN+U can choose the wrong magnetic order, or give one to a crystal that really has none."], "caution": "Some of these results are doubtful; see the notes after them.", "structure": {"cell": {"a": 7.253, "b": 7.898, "c": 9.309, "beta": 110.87}, "sites": [["Cr", "2a", 0, 0, 0], ["Cr", "4e", 0.1948, 0.1334, 0.5283], ["P", "4e", 0.1099, 0.709, 0.8039], ["P", "4e", 0.3992, 0.038, 0.2925], ["O", "4e", 0.0021, 0.2057, 0.8728], ["O", "4e", 0.0284, 0.5797, 0.8893], ["O", "4e", 0.1236, 0.6188, 0.3732], ["O", "4e", 0.2642, 0.0965, 0.1298], ["O", "4e", 0.3216, 0.6483, 0.8162], ["O", "4e", 0.3696, 0.1538, 0.411], ["O", "4e", 0.3891, 0.5074, 0.19]], "relaxed_in": "r²SCAN+U (U = 1 eV on Cr)", "before_relaxation": {"source": "a calculated one from the Materials Project", "space_group": "P2_1/c", "cell": {"a": 7.359, "b": 8.018, "c": 9.418, "beta": 110.96}, "sites": [["Cr", "2a", 0, 0, 0], ["Cr", "4e", 0.1953, 0.1324, 0.5289], ["P", "4e", 0.1096, 0.708, 0.8042], ["P", "4e", 0.3982, 0.0384, 0.2927], ["O", "4e", 0.0038, 0.2057, 0.8717], ["O", "4e", 0.029, 0.5794, 0.8896], ["O", "4e", 0.1258, 0.6213, 0.3741], ["O", "4e", 0.2635, 0.0984, 0.131], ["O", "4e", 0.3193, 0.6473, 0.8145], ["O", "4e", 0.3716, 0.1526, 0.412], ["O", "4e", 0.3925, 0.5075, 0.1919]]}}, "values": {"formation_energy_eV_per_atom": -2.391, "energy_above_hull_meV_per_atom": 46, "band_gap_eV": 0.0, "states_at_fermi_level_per_eV_per_atom": 0.18, "unenhanced_sommerfeld_coefficient_mJ_per_K2_per_mol_of_atoms": 0.42, "density_g_per_cm3": 3.36, "volume_Å3_per_atom": 11.86, "magnetic_order": "ferromagnetic", "kind_of_order_is_decided_in_this_method": false, "net_moment_μB_per_formula_unit": 10.0, "dimensions_of_bonding": 3, "is_polar": false, "nearest_neighbours_Å": {"P–O": 1.49, "Cr–O": 1.95}, "neighbours": {"Cr1": "6 O (2 at 1.96, 2 at 2.01 and 2 at 2.02 Å) [CrO₆ octahedron, angles 81 to 99°]", "Cr2": "6 O at 1.95 to 2.31 Å [CrO₆ octahedron, uneven bonds, angles 73 to 102°]", "P1 and P2": "4 O at 1.49 to 1.62 Å", "O1 and O2": "1 P at 1.54 to 1.55 Å and 2 Cr at 2.01 to 2.20 Å", "O3, O6 and O7": "1 P at 1.49 to 1.51 Å and 1 Cr at 1.95 to 1.99 Å (P–O–Cr 126 to 136°)", "O4": "1 P at 1.55 Å and 2 Cr at 2.02 and 2.31 Å", "O5": "2 P at 1.57 and 1.62 Å (130° apart)"}, "shortest_distances_of_other_pairs_Å": {"Cr–Cr": 3.19}, "lowest_mixture_of_other_formulas": [{"formula": "CrPO4", "space_group": "Imma", "share_of_atoms": 0.629, "formation_energy_eV_per_atom": -2.47, "structure_is_from": "the Materials Project"}, {"formula": "Cr2P4O13", "space_group": "P2_1/c", "share_of_atoms": 0.362, "formation_energy_eV_per_atom": -2.445, "structure_is_from": "the Materials Project"}, {"formula": "P", "share_of_atoms": 0.009}], "energy_above_that_mixture_meV_per_atom": 46}, "notes_on_the_results": {"notes": ["Through its 6 O, each Cr shares edges with 2 Cr, and corners with 6 P. Through its 4 O, P1 shares corners with 5 Cr and 1 P (P–O–P 130°). Through its 4 O, P2 shares corners with 4 Cr and 1 P (P–O–P 130°).", "Another structure of this formula, one from the Materials Project in space group P-1, lies 40 meV per atom below the crystal. That structure has a formation energy of −2.431 eV per atom and 11.3 Å³ per atom, and is listed with 42 atoms in its primitive cell. On its own mesh of k-points, that structure's gap is 1.2 eV in r²SCAN+U (a full calculation may find another magnetic order, and a gap that differs by about 1 eV). The Materials Project or the COD lists a sample in that space group.", "The magnetic order is undecided, since the lowest states are too close to rank with confidence.", "Occupations of the d shells' natural orbitals, out of 1 for each spin, with U = 1 eV on Cr: Cr1, majority 0.99, 0.98 × 2, 0.29, 0.28 and minority 0.22, 0.21, 0.09, 0.08, 0.05; Cr2, majority 0.99, 0.98 × 2, 0.60, 0.25 and minority 0.18, 0.12, 0.07, 0.05, 0.04.", "The electrons with a U may settle in several states, and this is the lowest that a search found in this cell.", "Any gap is under 0.05 eV. Its Fermi level lies about 0.2 eV above a gap of about 1.7 eV, with 2 electrons between them for every 42 atoms, and about 0.2 eV below a gap of about 0.6 eV, with 2 holes between them for every 42 atoms. A functional without exact exchange, or a high symmetry, can spread out a carrier that the real crystal traps.", "The crystal comes out as a metal with its U, which suits insulators: a U favours moments, and an order of charges or orbitals that would open a gap can be missed."]}, "run_times": {"relaxation_and_ground_state": ["The learned potential PET-OMat, first guess at the structure, which DFT may not use (42 atoms): 13 s on 4 vCPUs (Intel Xeon).", "r²SCAN+U single point, 29 runs: from 10 s (42 atoms, 12 k-points, spin-polarised, light settings) to 90 s (84 atoms, 36 k-points, spin-polarised, light settings) on 16 vCPUs (AMD EPYC), summing to 19 min.", "r²SCAN+U search for the lowest filling of the orbitals, 2 runs (42 atoms, 6 k-points, spin-polarised, light settings): 32 to 99 s each on 4 vCPUs (AMD EPYC).", "r²SCAN+U relaxation, 3 runs (42 atoms, spin-polarised, 7 steps): from 84 s (80 k-points) to 2.9 min (192 k-points) on 16 vCPUs (AMD EPYC), summing to 6.0 min.", "r²SCAN+U single point with band energies, 2 runs (42 atoms, 192 k-points, spin-polarised): 79 s (bands at 41 k-points) and 2.8 min (bands at 163 k-points) on 16 vCPUs (AMD EPYC).", "Together these used 8.0 vCPU-hours."]}}